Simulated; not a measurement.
{"formula": "BaGeTeO6", "space_group": "P-6c2", "property": "pair of antisites", "of": {"defect": "Ge and Te on each other's sites", "charge": 0}, "method": {"name": "r²SCAN supercell, relaxed in a fixed cell", "program": "dft", "known_error": "It wasn't checked against measurement; in our tests larger cells changed it by up to 0.52 eV, and may change it by more where the two atoms aren't neighbours or leave their sites."}, "notes": ["Two nearby atoms of unlike elements, from among Ba, Ge and Te, were exchanged in a supercell of 72 atoms that repeats every 10.2 Å, and all atoms were relaxed in the fixed cell.", "Only the neutral defect was calculated, though in a crystal with a gap a charged one may cost less.", "The values leave out spin–orbit coupling.", "The remaining notes are on the crystal's structure and ground state.", "The gap in r²SCAN is typically 20 to 30% too narrow, by our tests."], "values": {"energy_to_exchange_two_nearby_atoms_eV": 1.28}, "structure": {"cell": {"a": 5.109, "c": 11.669}, "sites": [["Ba", "2b", 0, 0, 0.25], ["Ge", "2c", "1/3", "2/3", 0], ["Te", "2e", "2/3", "1/3", 0], ["O", "12l", 0.0039, 0.3885, 0.093]], "relaxed_in": "r²SCAN", "starting_structure": "a calculated one from the Open Quantum Materials Database"}, "ground_state": {"method": "r²SCAN", "program": "dft", "energy_above_hull_meV_per_atom": 0, "magnetic_order": "none"}, "notes_on_the_results": {"notes": ["The cheapest pair is Ge–Te (2.95 Å), whose exchange takes 1.28 eV.", "The mean distance to the atoms that were nearest to each site goes from 1.91 to 1.94 Å with Te on Ge's site (6 O) and from 1.93 to 1.92 Å with Ge on Te's site (6 O, which end at 1.86 to 2.04 Å).", "The crystal's gap in r²SCAN is 3.86 eV, and the swap leaves 4.0 electrons in it, about 0.4 eV above the valence band. Further filled levels lie up to about 0.3 eV above the valence band.", "A learned potential (PET-OMat) gave DFT its first guess, and found no other low minimum by pushing the atoms around this pair, leaving aside any in which it goes back. Further pairs were relaxed only with that potential, which puts Ba–Ge (4.15 Å) and Ba–Te (4.15 Å) higher, though it can misrank them."]}, "run_times": {"this_property": ["The learned potential PET-OMat, relaxations of a supercell with an antisite pair (72 atoms, 3 defect positions): 67 s on 16 vCPUs (Intel Xeon).", "r²SCAN relaxation in a fixed cell, 2 runs (72 atoms, 2×2×2 k-mesh, 5 steps): 26 to 33 s each on 16 vCPUs (Intel Xeon).", "r²SCAN single point, 3 runs (72 atoms): from 18 s (2×2×2 k-mesh, spin-polarised) to 23 s (3×3×3 k-mesh) on 16 vCPUs (AMD EPYC), summing to 61 s.", "r²SCAN single point, 2 runs (18 atoms): 7 s (32 k-points) and 10 s (108 k-points) on 4 vCPUs (AMD EPYC).", "Together these used 51 vCPU-minutes.", "Its runs, timed or not, include those on the perfect crystal."]}}